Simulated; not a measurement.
{"material": "YSn₃ on GaAs(001)", "family": "metallic compounds on III–V and II–VI semiconductors", "design": {"semiconductor": "GaAs", "face": "(001)", "contact": "YSn3"}, "name": "YSn₃ on GaAs(001)", "semiconductor": "GaAs", "semiconductor_face": "(001)", "contact": "YSn3", "contact_structure": "relaxed from COD 4343790", "contact_space_group": "Pm-3m", "spin": "none, so any magnetic order is left out", "terminating_element": null, "segregated_element": null, "method": "Periodic cells of alternating semiconductor and contact, each with two interfaces and its own orientation of the contact, which takes the strain. The learned potential PET-MAD chose each cell's endings and arrangement. Our DFT code then relaxed all but the semiconductor's middle in r²SCAN (PAW, 480 eV). A barrier joins r²SCAN's Fermi level to the bulk's HSE06 band edges through the electrostatic potential in that middle, with spin–orbit coupling in the valence edge. It and the interface energy are means of the cell's two interfaces. The interface energy is against the bulk semiconductor and the strained contact, whose strain energy is the learned potential's, at the chemical potentials given, which are in the middle of any range that is left free, and against the pure element for any added atoms. That with no reservoir has each cell at the potentials that favour it least, of those that the two crystals allow. A relaxation has settled once its forces are under 0.12 eV/Å and the next step promises under 0.03 eV, or once they are under 0.35 eV/Å and two steps have gained under 0.03 eV.", "check_against_measurements": {"summary": "This method failed its comparison with measurements on such contacts. Against 47 published barriers of cleanly laid contacts on III–V crystals, nearly all pure metals and two on an antimony-covered face, it was 0.30 eV off (root mean square), and 0.19 eV too low on average. The difference between two contacts on one crystal was 0.22 eV off, which is worse than the 0.17 eV of predicting none, though the difference between two semiconductors under one metal did beat that. These compounds, the ordered alloys and interface energies are unchecked. So these values are this method's, and aren't known to be a real contact's.", "properties": {}}, "notes": ["arsenic's chemical potential is against its layers as r²SCAN relaxed them, which lie much further apart than in grey arsenic", "every interface is clean and at 0 K; the search lets the outer 3 to 4 Å of each crystal mix, which for a reactive metal can take up most or all of the contact, as that may be only 11 Å thick", "the search is short and can miss the lowest arrangement, and the barriers have no image lowering or band bending", "the k-mesh is shifted to leave out the zone's centre, so states at a band's very edge aren't sampled; a negative barrier means that the Fermi level lies in the band, and its size is rough", "VASP supplied the band edges' small steps from the k-mesh to the true extrema, and the spin–orbit shift"], "caution": "Some of these results are doubtful; see the notes after them.", "electron_barrier_eV": 0.44, "hole_barrier_eV": 0.79, "hse06_band_gap_eV": 1.23, "interface_energy_J_per_m2": 0.01, "interface_energy_with_no_reservoir_J_per_m2": 0.66, "values_are": "means over the cells", "cells_without_a_result": 0, "barrier_standard_error_eV": 0.08, "barrier_standard_error_is": "from the 0.14 eV by which such a contact's cells usually scatter", "chemical_potentials_against_the_elements_eV": {"Ga": -0.45, "As": -0.45, "Y": -1.0, "Sn": -0.33}, "cells": [{"contact_face": "(100)", "contact_strains_percent": [-4.5, -4.5], "area_angstrom2": 80.4, "formula": "As44Ga40Sn34Y16", "electron_barrier_eV": 0.31, "hole_barrier_eV": 0.92, "interface_energy_J_per_m2": -0.08, "rough_electron_barriers_at_the_semiconductors_upper_and_lower_faces_from_the_field_in_its_middle_eV": [0.41, 0.2], "k_mesh": [4, 4, 1], "largest_force_eV_per_angstrom": 0.048, "relaxation_settled": true, "thickest_mixed_layer_angstrom": 1.4, "contact_atoms": 50, "contact_atoms_over_3.6_angstrom_from_the_semiconductors": 37, "structure_from_the_learned_potential": {"lattice_angstrom": [[4.01, 8.019, 0.0], [-8.019, 4.01, 0.0], [1.219, 1.543, 40.569]], "species": ["Sn", "Sn", "Sn", "Sn", "Sn", "Sn", "Sn", "Sn", "Sn", "Y", "Y", "Y", "Y", "As", "As", "As", "As", "As", "Ga", "Ga", "Ga", "Ga", "Ga", "As", "As", "As", "As", "As", "Ga", "Ga", "Ga", "Ga", "Ga", "As", "As", "As", "As", "As", "Ga", "Ga", "Ga", "Ga", "Ga", "As", "As", "As", "As", "As", "Ga", "Ga", "Ga", "Ga", "Ga", "As", "As", "As", "As", "As", "Ga", "Ga", "Ga", "Ga", "Ga", "As", "As", "As", "As", "As", "Ga", "Ga", "Ga", "Ga", "Ga", "As", "As", "As", "As", "As", "Ga", "Ga", "Ga", "Ga", "Ga", "As", "As", "As", "As", "As", "Ga", "Ga", "Ga", "Ga", "Ga", "Y", "As", "As", "Sn", "As", "As", "Y", "Y", "Y", "Sn", "Sn", "Sn", "Sn", "Sn", "Sn", "Sn", "Sn", "Sn", "Sn", "Sn", "Sn", "Y", "Y", "Y", "Y", "Sn", "Sn", "Sn", "Sn", "Sn", "Sn", "Sn", "Sn", "Sn", "Sn", "Sn", "Sn", "Y", "Y", "Y", "Y"], "cartesian_positions_angstrom": [[-5.718, 5.417, -15.305], [3.312, 7.864, -15.295], [0.816, 4.061, -15.276], [-1.058, 10.06, -15.24], [-1.981, 2.63, -15.18], [-4.088, 8.709, -15.205], [0.239, 7.191, -15.155], [-2.675, 5.842, -15.125], [-6.615, 3.798, -13.002], [-1.993, 8.08, -12.798], [1.932, 8.075, -12.472], [-1.997, 4.055, -12.42], [-5.938, 7.938, -12.458], [-3.925, 6.043, -11.574], [-3.988, 2.037, -11.569], [0.009, 6.029, -11.556], [-0.023, 1.998, -11.539], [-4.114, 9.971, -11.453], [-5.965, 5.933, -10.006], [-1.984, 10.046, -10.002], [-2.01, 6.113, -9.93], [-2.051, 1.979, -9.912], [1.932, 5.972, -9.851], [-2.007, 4.032, -8.557], [-6.006, 3.991, -8.557], [-6.031, 7.94, -8.53], [-1.986, 8.077, -8.514], [2.007, 8.007, -8.488], [-4.007, 4.016, -7.11], [-4.009, 8.018, -7.101], [-0.015, 3.994, -7.095], [-7.995, 4.001, -7.091], [-0.004, 8.028, -7.061], [-4.007, 2.021, -5.683], [-4.009, 6.013, -5.693], [-4.008, 10.017, -5.689], [-0.002, 1.994, -5.687], [-0.001, 6.003, -5.688], [2.005, 6.015, -4.253], [-2.005, 2.005, -4.253], [-2.005, 6.015, -4.253], [-2.005, 10.024, -4.253], [-6.015, 6.015, -4.253], [2.005, 8.019, -2.835], [-2.005, 4.01, -2.835], [-2.005, 8.019, -2.835], [-6.015, 4.01, -2.835], [2.005, 4.01, -2.835], [-4.01, 8.019, -1.418], [4.01, 8.019, -1.418], [0.0, 4.01, -1.418], [0.0, 8.019, -1.418], [-4.01, 4.01, -1.418], [-4.01, 10.024, 0.0], [0.0, 2.005, 0.0], [0.0, 6.015, 0.0], [-4.01, 2.005, 0.0], [-4.01, 6.015, 0.0], [-2.005, 6.015, 1.418], [-2.005, 10.024, 1.418], [-6.015, 6.015, 1.418], [2.005, 6.015, 1.418], [-2.005, 2.005, 1.418], [-2.005, 8.019, 2.835], [-6.015, 4.01, 2.835], [2.005, 4.01, 2.835], [2.005, 8.019, 2.835], [-2.005, 4.01, 2.835], [0.0, 4.01, 4.253], [0.0, 8.019, 4.253], [-4.01, 4.01, 4.253], [-4.01, 8.019, 4.253], [0.0, 0.0, 4.253], [0.07, 6.037, 5.7], [-4.044, 1.995, 5.677], [-3.993, 6.008, 5.647], [-3.981, 10.042, 5.693], [-0.069, 1.982, 5.682], [-6.03, 6.013, 6.992], [-1.969, 6.017, 7.042], [-2.0, 10.075, 7.136], [-2.098, 1.987, 7.13], [2.09, 6.071, 7.16], [-6.019, 7.965, 8.414], [-2.099, 4.04, 8.46], [-2.066, 8.013, 8.566], [-5.998, 4.11, 8.652], [2.076, 8.057, 8.697], [-0.058, 3.632, 9.705], [-4.158, 7.279, 9.843], [-0.03, 7.694, 9.939], [0.029, 1.076, 10.024], [-3.922, 4.676, 10.051], [-2.389, 10.189, 10.857], [-0.224, 5.552, 11.304], [-4.465, 8.532, 11.962], [-2.823, 3.04, 12.093], [-0.315, 8.788, 12.155], [-7.428, 4.369, 12.31], [2.056, 7.058, 12.47], [-2.742, 6.338, 12.587], [0.921, 3.275, 12.754], [-3.756, 3.564, 14.933], [-2.727, 10.568, 15.107], [-4.762, 6.495, 15.172], [-0.786, 4.55, 15.206], [2.278, 5.473, 15.232], [1.311, 8.565, 15.23], [-1.671, 7.635, 15.237], [0.266, 1.471, 15.336], [-1.557, 2.506, 17.667], [-5.644, 4.476, 17.601], [0.372, 6.478, 17.545], [-3.565, 8.514, 17.586], [3.393, 7.49, 17.9], [-0.534, 9.499, 17.789], [1.476, 3.526, 17.929], [-2.649, 5.453, 17.815], [1.326, 8.522, 20.295], [-2.633, 10.504, 20.24], [-0.695, 4.508, 20.28], [-4.646, 6.472, 20.311], [0.325, 1.494, 20.273], [-3.694, 3.505, 20.332], [2.312, 5.528, 20.311], [-1.67, 7.501, 20.245], [-1.76, 2.469, 22.819], [-5.693, 4.49, 22.825], [0.281, 6.507, 22.849], [-3.737, 8.519, 22.7], [3.308, 7.512, 22.766], [-0.748, 9.472, 22.792], [1.24, 3.488, 22.745], [-2.704, 5.501, 22.866]]}, "structure_relaxed_in_r2scan": {"lattice_angstrom": [[4.01, 8.019, 0.0], [-8.019, 4.01, 0.0], [1.101, 1.525, 40.535]], "species": ["Sn", "Sn", "Sn", "Sn", "Sn", "Sn", "Sn", "Sn", "Sn", "Y", "Y", "Y", "Y", "As", "As", "As", "As", "As", "Ga", "Ga", "Ga", "Ga", "Ga", "As", "As", "As", "As", "As", "Ga", "Ga", "Ga", "Ga", "Ga", "As", "As", "As", "As", "As", "Ga", "Ga", "Ga", "Ga", "Ga", "As", "As", "As", "As", "As", "Ga", "Ga", "Ga", "Ga", "Ga", "As", "As", "As", "As", "As", "Ga", "Ga", "Ga", "Ga", "Ga", "As", "As", "As", "As", "As", "Ga", "Ga", "Ga", "Ga", "Ga", "As", "As", "As", "As", "As", "Ga", "Ga", "Ga", "Ga", "Ga", "As", "As", "As", "As", "As", "Ga", "Ga", "Ga", "Ga", "Ga", "Y", "As", "As", "Sn", "As", "As", "Y", "Y", "Y", "Sn", "Sn", "Sn", "Sn", "Sn", "Sn", "Sn", "Sn", "Sn", "Sn", "Sn", "Sn", "Y", "Y", "Y", "Y", "Sn", "Sn", "Sn", "Sn", "Sn", "Sn", "Sn", "Sn", "Sn", "Sn", "Sn", "Sn", "Y", "Y", "Y", "Y"], "cartesian_positions_angstrom": [[-5.669, 5.319, -15.367], [3.256, 7.962, -15.359], [1.002, 4.047, -15.267], [-0.828, 10.028, -15.315], [-1.876, 2.794, -15.244], [-4.007, 8.904, -15.199], [0.271, 7.108, -15.141], [-2.707, 5.91, -15.154], [-6.62, 3.549, -13.29], [-1.959, 8.125, -12.859], [1.995, 8.085, -12.488], [-2.007, 4.082, -12.453], [-5.941, 7.946, -12.399], [-3.918, 6.05, -11.505], [-3.962, 2.04, -11.5], [0.007, 6.05, -11.493], [-0.061, 2.034, -11.488], [-4.16, 9.967, -11.373], [-5.999, 5.928, -9.988], [-2.0, 10.046, -10.002], [-2.008, 6.112, -9.9], [-2.031, 2.0, -9.876], [1.923, 5.953, -9.806], [-2.015, 4.044, -8.515], [-6.022, 3.984, -8.54], [-6.056, 7.922, -8.481], [-1.998, 8.082, -8.492], [1.99, 8.008, -8.467], [-4.018, 4.02, -7.105], [-4.023, 8.013, -7.098], [-0.029, 3.985, -7.069], [-8.018, 3.993, -7.09], [-0.012, 8.035, -7.058], [-4.011, 2.026, -5.666], [-4.012, 6.014, -5.676], [-4.01, 10.013, -5.674], [-0.007, 1.984, -5.665], [-0.003, 6.009, -5.672], [2.005, 6.015, -4.253], [-2.005, 2.005, -4.253], [-2.005, 6.015, -4.253], [-2.005, 10.024, -4.253], [-6.015, 6.015, -4.253], [2.005, 8.019, -2.835], [-2.005, 4.01, -2.835], [-2.005, 8.019, -2.835], [-6.015, 4.01, -2.835], [2.005, 4.01, -2.835], [-4.01, 8.019, -1.418], [4.01, 8.019, -1.418], [0.0, 4.01, -1.418], [0.0, 8.019, -1.418], [-4.01, 4.01, -1.418], [-4.01, 10.024, 0.0], [0.0, 2.005, 0.0], [0.0, 6.015, 0.0], [-4.01, 2.005, 0.0], [-4.01, 6.015, 0.0], [-2.005, 6.015, 1.418], [-2.005, 10.024, 1.418], [-6.015, 6.015, 1.418], [2.005, 6.015, 1.418], [-2.005, 2.005, 1.418], [-2.005, 8.019, 2.835], [-6.015, 4.01, 2.835], [2.005, 4.01, 2.835], [2.005, 8.019, 2.835], [-2.005, 4.01, 2.835], [0.0, 4.01, 4.253], [0.0, 8.019, 4.253], [-4.01, 4.01, 4.253], [-4.01, 8.019, 4.253], [0.0, 0.0, 4.253], [0.078, 6.033, 5.688], [-4.047, 1.994, 5.662], [-3.985, 6.009, 5.639], [-3.972, 10.037, 5.681], [-0.057, 1.983, 5.673], [-6.016, 6.01, 6.995], [-1.958, 6.0, 7.035], [-1.995, 10.07, 7.147], [-2.095, 1.975, 7.105], [2.103, 6.054, 7.152], [-5.987, 7.963, 8.416], [-2.08, 4.017, 8.433], [-2.045, 7.994, 8.553], [-5.964, 4.094, 8.62], [2.087, 8.051, 8.648], [-0.038, 3.603, 9.686], [-4.124, 7.249, 9.862], [0.003, 7.667, 9.92], [0.058, 1.054, 9.977], [-3.887, 4.662, 10.046], [-2.349, 10.13, 10.858], [-0.169, 5.533, 11.278], [-4.406, 8.471, 11.992], [-2.764, 3.017, 12.128], [-0.232, 8.783, 12.106], [-7.363, 4.368, 12.233], [2.118, 7.058, 12.489], [-2.679, 6.273, 12.696], [0.927, 3.252, 12.816], [-3.795, 3.584, 14.996], [-2.778, 10.623, 15.094], [-4.802, 6.515, 15.239], [-0.821, 4.607, 15.221], [2.256, 5.508, 15.263], [1.279, 8.582, 15.268], [-1.709, 7.69, 15.292], [0.194, 1.472, 15.358], [-1.663, 2.543, 17.622], [-5.717, 4.516, 17.57], [0.293, 6.496, 17.505], [-3.67, 8.534, 17.564], [3.312, 7.514, 17.9], [-0.624, 9.557, 17.767], [1.347, 3.534, 17.921], [-2.745, 5.48, 17.829], [1.295, 8.561, 20.263], [-2.664, 10.497, 20.246], [-0.726, 4.504, 20.246], [-4.68, 6.513, 20.259], [0.331, 1.479, 20.253], [-3.733, 3.491, 20.292], [2.29, 5.537, 20.259], [-1.643, 7.514, 20.211], [-1.763, 2.488, 22.776], [-5.674, 4.5, 22.819], [0.302, 6.514, 22.845], [-3.734, 8.538, 22.66], [3.327, 7.533, 22.738], [-0.754, 9.463, 22.814], [1.249, 3.488, 22.687], [-2.676, 5.541, 22.726]]}}, {"contact_face": "(210)", "contact_strains_percent": [4.6, -6.5], "area_angstrom2": 96.5, "formula": "As54Ga48Sn36Y18", "electron_barrier_eV": 0.46, "hole_barrier_eV": 0.77, "interface_energy_J_per_m2": 0.02, "rough_electron_barriers_at_the_semiconductors_upper_and_lower_faces_from_the_field_in_its_middle_eV": [0.59, 0.33], "k_mesh": [4, 4, 1], "largest_force_eV_per_angstrom": 0.094, "relaxation_settled": true, "thickest_mixed_layer_angstrom": 0.0, "contact_atoms": 54, "contact_atoms_over_3.6_angstrom_from_the_semiconductors": 36, "structure_from_the_learned_potential": {"lattice_angstrom": [[4.01, 8.019, 0.0], [-8.019, 8.019, 0.0], [3.231, 0.153, 39.543]], "species": ["Sn", "Sn", "Sn", "Sn", "Y", "Y", "Sn", "Sn", "Sn", "Sn", "Sn", "Sn", "Sn", "Y", "Y", "Y", "Y", "As", "As", "As", "As", "As", "As", "Ga", "Ga", "Ga", "Ga", "Ga", "Ga", "As", "As", "As", "As", "As", "As", "Ga", "Ga", "Ga", "Ga", "Ga", "Ga", "As", "As", "As", "As", "As", "As", "Ga", "Ga", "Ga", "Ga", "Ga", "Ga", "As", "As", "As", "As", "As", "As", "Ga", "Ga", "Ga", "Ga", "Ga", "Ga", "As", "As", "As", "As", "As", "As", "Ga", "Ga", "Ga", "Ga", "Ga", "Ga", "As", "As", "As", "As", "As", "As", "Ga", "Ga", "Ga", "Ga", "Ga", "Ga", "As", "As", "As", "As", "As", "As", "Ga", "Ga", "Ga", "Ga", "Ga", "Ga", "As", "As", "As", "As", "As", "As", "Ga", "Ga", "Ga", "Ga", "Ga", "Ga", "As", "As", "As", "As", "As", "As", "Y", "Y", "Sn", "Y", "Sn", "Y", "Sn", "Sn", "Sn", "Sn", "Sn", "Y", "Y", "Sn", "Sn", "Sn", "Sn", "Y", "Y", "Sn", "Sn", "Sn", "Sn", "Sn", "Sn", "Y", "Y", "Sn", "Sn", "Sn", "Sn", "Sn", "Sn", "Y", "Y", "Sn", "Sn"], "cartesian_positions_angstrom": [[-5.126, 7.486, -16.377], [-2.881, 11.712, -16.586], [-1.013, 3.652, -16.249], [0.642, 7.676, -15.896], [-5.858, 10.562, -15.831], [-4.25, 14.455, -15.637], [-2.114, 6.477, -15.092], [-0.412, 10.351, -14.754], [-3.301, 9.21, -14.589], [-1.409, 13.203, -14.216], [-0.344, 1.392, -14.37], [1.048, 5.143, -14.125], [-4.106, 11.932, -13.154], [-1.975, 4.011, -12.917], [-5.906, 8.109, -12.672], [1.894, 7.924, -12.415], [-1.948, 8.0, -12.139], [-3.97, 5.974, -11.594], [0.108, 10.073, -11.554], [-0.055, 5.91, -11.504], [-0.059, 2.02, -11.519], [-4.013, 14.111, -11.523], [-4.029, 9.979, -11.302], [-5.967, 5.974, -10.041], [1.992, 5.923, -9.967], [-1.9, 10.138, -9.93], [-6.102, 10.059, -9.918], [2.009, 9.976, -9.911], [-2.063, 5.971, -9.872], [-6.023, 7.988, -8.586], [-1.98, 8.06, -8.538], [1.998, 7.952, -8.531], [-1.986, 12.081, -8.514], [-2.003, 3.972, -8.492], [1.986, 4.004, -8.494], [-4.027, 8.037, -7.131], [-8.008, 7.987, -7.117], [0.012, 8.015, -7.089], [-4.01, 12.024, -7.093], [-4.002, 4.021, -7.068], [-0.008, 4.012, -7.06], [0.001, 1.981, -5.693], [-0.004, 6.018, -5.671], [-0.001, 10.024, -5.681], [-4.005, 6.036, -5.69], [-4.009, 10.02, -5.691], [-4.008, 14.023, -5.682], [-6.015, 6.015, -4.253], [-6.015, 10.024, -4.253], [2.005, 6.015, -4.253], [-2.005, 2.005, -4.253], [-2.005, 6.015, -4.253], [-2.005, 10.024, -4.253], [-6.015, 8.019, -2.835], [2.005, 4.01, -2.835], [2.005, 8.019, -2.835], [-2.005, 4.01, -2.835], [-2.005, 8.019, -2.835], [-2.005, 12.029, -2.835], [-4.01, 4.01, -1.418], [-4.01, 8.019, -1.418], [-4.01, 12.029, -1.418], [0.0, 0.0, -1.418], [0.0, 4.01, -1.418], [0.0, 8.019, -1.418], [-4.01, 6.015, 0.0], [-4.01, 10.024, 0.0], [-4.01, 14.034, 0.0], [0.0, 2.005, 0.0], [0.0, 6.015, 0.0], [0.0, 10.024, 0.0], [-2.005, 2.005, 1.418], [-2.005, 6.015, 1.418], [-2.005, 10.024, 1.418], [-6.015, 6.015, 1.418], [-6.015, 10.024, 1.418], [2.005, 6.015, 1.418], [-2.005, 4.01, 2.835], [-2.005, 8.019, 2.835], [-2.005, 12.029, 2.835], [-6.015, 8.019, 2.835], [2.005, 4.01, 2.835], [2.005, 8.019, 2.835], [0.0, 0.0, 4.253], [0.0, 4.01, 4.253], [0.0, 8.019, 4.253], [-4.01, 4.01, 4.253], [-4.01, 8.019, 4.253], [-4.01, 12.029, 4.253], [0.01, 2.002, 5.688], [0.004, 6.014, 5.684], [0.008, 10.018, 5.674], [-4.013, 6.016, 5.655], [-4.015, 10.029, 5.673], [-4.026, 14.037, 5.689], [-1.998, 14.032, 7.067], [-2.019, 6.02, 7.072], [-2.007, 10.032, 7.073], [-6.006, 10.051, 7.114], [2.014, 10.01, 7.1], [1.992, 6.03, 7.135], [-2.078, 4.01, 8.477], [-2.072, 8.024, 8.484], [-5.94, 8.009, 8.494], [-1.917, 12.029, 8.485], [-5.993, 12.052, 8.569], [1.938, 8.033, 8.585], [-0.118, 4.037, 9.856], [-7.939, 7.944, 9.83], [-3.852, 12.004, 9.911], [-0.19, 8.091, 9.985], [-3.985, 8.015, 10.024], [0.02, 11.905, 10.026], [0.083, 2.001, 11.297], [0.072, 6.031, 11.415], [-4.013, 5.924, 11.381], [-4.06, 10.044, 11.415], [-3.899, 14.049, 11.478], [-0.069, 9.984, 11.571], [-6.021, 11.941, 12.141], [2.078, 8.105, 12.195], [-1.976, 5.603, 13.13], [-5.747, 6.662, 13.453], [-0.831, 2.813, 13.769], [-2.302, 10.549, 13.537], [-4.399, 13.482, 14.377], [-5.967, 9.562, 14.555], [0.304, 9.148, 14.662], [-2.593, 7.754, 15.123], [-0.476, 12.324, 15.372], [3.116, 8.26, 15.93], [1.129, 4.194, 15.988], [-3.77, 10.94, 16.462], [-5.84, 6.995, 16.611], [0.051, 6.976, 16.778], [-1.944, 3.116, 16.722], [-0.875, 9.827, 17.711], [-2.962, 5.871, 17.782], [-4.706, 13.718, 17.739], [-6.787, 9.787, 17.818], [-3.866, 8.695, 18.606], [-1.848, 12.598, 18.702], [2.193, 8.556, 18.899], [0.161, 4.484, 19.025], [-4.737, 11.394, 19.894], [-6.705, 7.389, 19.757], [-0.9, 7.318, 19.884], [-2.804, 3.406, 19.874], [0.231, 2.035, 21.172], [2.242, 6.179, 20.956], [-1.8, 10.181, 20.776], [-3.8, 6.216, 20.913], [-0.595, 4.91, 22.144], [1.107, 8.924, 21.88], [-4.918, 9.048, 22.011], [-3.059, 13.242, 22.003]]}, "structure_relaxed_in_r2scan": {"lattice_angstrom": [[4.01, 8.019, 0.0], [-8.019, 8.019, 0.0], [3.285, 0.168, 39.585]], "species": ["Sn", "Sn", "Sn", "Sn", "Y", "Y", "Sn", "Sn", "Sn", "Sn", "Sn", "Sn", "Sn", "Y", "Y", "Y", "Y", "As", "As", "As", "As", "As", "As", "Ga", "Ga", "Ga", "Ga", "Ga", "Ga", "As", "As", "As", "As", "As", "As", "Ga", "Ga", "Ga", "Ga", "Ga", "Ga", "As", "As", "As", "As", "As", "As", "Ga", "Ga", "Ga", "Ga", "Ga", "Ga", "As", "As", "As", "As", "As", "As", "Ga", "Ga", "Ga", "Ga", "Ga", "Ga", "As", "As", "As", "As", "As", "As", "Ga", "Ga", "Ga", "Ga", "Ga", "Ga", "As", "As", "As", "As", "As", "As", "Ga", "Ga", "Ga", "Ga", "Ga", "Ga", "As", "As", "As", "As", "As", "As", "Ga", "Ga", "Ga", "Ga", "Ga", "Ga", "As", "As", "As", "As", "As", "As", "Ga", "Ga", "Ga", "Ga", "Ga", "Ga", "As", "As", "As", "As", "As", "As", "Y", "Y", "Sn", "Y", "Sn", "Y", "Sn", "Sn", "Sn", "Sn", "Sn", "Y", "Y", "Sn", "Sn", "Sn", "Sn", "Y", "Y", "Sn", "Sn", "Sn", "Sn", "Sn", "Sn", "Y", "Y", "Sn", "Sn", "Sn", "Sn", "Sn", "Sn", "Y", "Y", "Sn", "Sn"], "cartesian_positions_angstrom": [[-5.136, 7.516, -16.441], [-2.949, 11.669, -16.597], [-1.067, 3.602, -16.315], [0.712, 7.699, -16.081], [-5.898, 10.537, -15.794], [-4.164, 14.462, -15.742], [-2.109, 6.47, -15.095], [-0.432, 10.348, -14.988], [-3.317, 9.195, -14.605], [-1.406, 13.205, -14.208], [-0.438, 1.363, -14.385], [1.046, 5.254, -14.255], [-4.097, 11.995, -13.174], [-2.009, 4.018, -12.936], [-5.942, 8.118, -12.629], [1.899, 7.904, -12.347], [-1.965, 8.004, -12.137], [-3.953, 5.973, -11.523], [0.11, 10.066, -11.491], [-0.089, 5.904, -11.446], [-0.047, 2.035, -11.48], [-4.021, 14.104, -11.428], [-4.021, 9.994, -11.288], [-5.958, 5.983, -10.006], [1.966, 5.918, -9.926], [-1.914, 10.144, -9.909], [-6.087, 10.062, -9.905], [2.022, 9.978, -9.893], [-2.054, 5.996, -9.83], [-6.018, 7.998, -8.554], [-1.981, 8.076, -8.503], [1.993, 7.957, -8.5], [-1.982, 12.087, -8.489], [-2.002, 3.975, -8.478], [1.988, 3.996, -8.465], [-4.022, 8.043, -7.121], [-8.008, 7.984, -7.114], [0.007, 8.019, -7.076], [-4.004, 12.029, -7.083], [-3.997, 4.018, -7.06], [-0.013, 4.008, -7.052], [0.001, 1.977, -5.68], [-0.004, 6.019, -5.658], [0.0, 10.024, -5.662], [-4.003, 6.039, -5.678], [-4.01, 10.025, -5.674], [-4.007, 14.028, -5.665], [-6.015, 6.015, -4.253], [-6.015, 10.024, -4.253], [2.005, 6.015, -4.253], [-2.005, 2.005, -4.253], [-2.005, 6.015, -4.253], [-2.005, 10.024, -4.253], [-6.015, 8.019, -2.835], [2.005, 4.01, -2.835], [2.005, 8.019, -2.835], [-2.005, 4.01, -2.835], [-2.005, 8.019, -2.835], [-2.005, 12.029, -2.835], [-4.01, 4.01, -1.418], [-4.01, 8.019, -1.418], [-4.01, 12.029, -1.418], [0.0, 0.0, -1.418], [0.0, 4.01, -1.418], [0.0, 8.019, -1.418], [-4.01, 6.015, 0.0], [-4.01, 10.024, 0.0], [-4.01, 14.034, 0.0], [0.0, 2.005, 0.0], [0.0, 6.015, 0.0], [0.0, 10.024, 0.0], [-2.005, 2.005, 1.418], [-2.005, 6.015, 1.418], [-2.005, 10.024, 1.418], [-6.015, 6.015, 1.418], [-6.015, 10.024, 1.418], [2.005, 6.015, 1.418], [-2.005, 4.01, 2.835], [-2.005, 8.019, 2.835], [-2.005, 12.029, 2.835], [-6.015, 8.019, 2.835], [2.005, 4.01, 2.835], [2.005, 8.019, 2.835], [0.0, 0.0, 4.253], [0.0, 4.01, 4.253], [0.0, 8.019, 4.253], [-4.01, 4.01, 4.253], [-4.01, 8.019, 4.253], [-4.01, 12.029, 4.253], [0.012, 2.006, 5.679], [0.003, 6.018, 5.674], [0.01, 10.02, 5.665], [-4.012, 6.019, 5.641], [-4.011, 10.032, 5.665], [-4.025, 14.039, 5.681], [-1.993, 14.037, 7.065], [-2.023, 6.026, 7.064], [-2.003, 10.036, 7.072], [-6.001, 10.06, 7.112], [2.015, 10.016, 7.097], [1.992, 6.041, 7.128], [-2.074, 4.023, 8.461], [-2.073, 8.027, 8.465], [-5.948, 8.02, 8.478], [-1.908, 12.04, 8.474], [-5.987, 12.066, 8.549], [1.946, 8.046, 8.569], [-0.108, 4.051, 9.832], [-7.943, 7.952, 9.825], [-3.851, 12.04, 9.889], [-0.179, 8.1, 9.958], [-3.994, 8.009, 9.999], [0.03, 11.915, 10.027], [0.092, 2.027, 11.268], [0.101, 6.039, 11.372], [-3.997, 5.949, 11.361], [-4.048, 10.061, 11.339], [-3.873, 14.064, 11.445], [-0.064, 9.981, 11.544], [-5.997, 11.927, 12.144], [2.098, 8.093, 12.206], [-1.95, 5.637, 13.104], [-5.724, 6.559, 13.479], [-0.812, 2.816, 13.751], [-2.345, 10.501, 13.501], [-4.374, 13.453, 14.378], [-6.0, 9.479, 14.577], [0.325, 9.205, 14.653], [-2.538, 7.758, 15.134], [-0.491, 12.174, 15.402], [3.115, 8.241, 15.914], [1.171, 4.183, 15.965], [-3.747, 10.945, 16.491], [-5.881, 6.955, 16.637], [0.054, 6.972, 16.704], [-1.9, 3.07, 16.751], [-0.909, 9.83, 17.779], [-2.98, 5.816, 17.759], [-4.693, 13.731, 17.754], [-6.751, 9.755, 17.777], [-3.869, 8.645, 18.637], [-1.861, 12.62, 18.766], [2.167, 8.567, 18.918], [0.107, 4.524, 18.994], [-4.804, 11.394, 19.874], [-6.772, 7.424, 19.818], [-0.9, 7.304, 19.868], [-2.803, 3.386, 19.9], [0.188, 2.075, 21.143], [2.249, 6.171, 20.99], [-1.859, 10.166, 20.828], [-3.786, 6.196, 20.858], [-0.596, 4.923, 22.183], [1.058, 8.886, 21.893], [-4.88, 9.065, 21.973], [-2.997, 13.184, 22.019]]}}, {"contact_face": "(110)", "contact_strains_percent": [4.6, -1.4], "area_angstrom2": 96.5, "formula": "As52Ga48Sn36Y17", "electron_barrier_eV": 0.56, "hole_barrier_eV": 0.67, "interface_energy_J_per_m2": 0.09, "rough_electron_barriers_at_the_semiconductors_upper_and_lower_faces_from_the_field_in_its_middle_eV": [0.5, 0.61], "k_mesh": [4, 2, 1], "largest_force_eV_per_angstrom": 0.093, "relaxation_settled": true, "thickest_mixed_layer_angstrom": 0.0, "contact_atoms": 53, "contact_atoms_over_3.6_angstrom_from_the_semiconductors": 36, "structure_from_the_learned_potential": {"lattice_angstrom": [[8.019, 0.0, 0.0], [0.0, 12.029, 0.0], [0.242, 0.601, 38.928]], "species": ["Sn", "Sn", "Sn", "Y", "Y", "Y", "Sn", "Sn", "Sn", "Sn", "Sn", "Y", "Y", "Y", "Sn", "Y", "Sn", "As", "As", "As", "As", "As", "Ga", "Ga", "Ga", "Ga", "Ga", "Ga", "As", "As", "As", "As", "As", "As", "Ga", "Ga", "Ga", "Ga", "Ga", "Ga", "As", "As", "As", "As", "As", "As", "Ga", "Ga", "Ga", "Ga", "Ga", "Ga", "As", "As", "As", "As", "As", "As", "Ga", "Ga", "Ga", "Ga", "Ga", "Ga", "As", "As", "As", "As", "As", "As", "Ga", "Ga", "Ga", "Ga", "Ga", "Ga", "As", "As", "As", "As", "As", "As", "Ga", "Ga", "Ga", "Ga", "Ga", "Ga", "As", "As", "As", "As", "As", "As", "Ga", "Ga", "Ga", "Ga", "Ga", "Ga", "As", "As", "As", "As", "As", "As", "Ga", "Ga", "Ga", "Ga", "Ga", "Ga", "As", "As", "As", "As", "As", "Sn", "Y", "Y", "Y", "Sn", "Y", "Sn", "Sn", "Sn", "Sn", "Sn", "Sn", "Y", "Y", "Y", "Sn", "Sn", "Sn", "Sn", "Sn", "Sn", "Sn", "Sn", "Sn", "Sn", "Sn", "Sn", "Y", "Y", "Y", "Sn", "Sn", "Sn", "Sn", "Sn", "Sn"], "cartesian_positions_angstrom": [[0.716, 7.75, -16.281], [3.34, 4.074, -16.334], [5.92, 11.935, -16.144], [6.015, 5.958, -16.344], [3.22, 9.766, -16.311], [0.626, 2.103, -16.339], [3.164, 0.77, -14.829], [0.6, 11.011, -14.722], [0.528, 4.935, -14.597], [5.754, 8.887, -14.562], [6.078, 3.027, -14.527], [3.192, 3.675, -13.271], [0.297, 7.872, -13.209], [5.805, 0.035, -12.967], [3.444, 8.034, -12.991], [1.977, 0.112, -12.058], [0.008, 2.644, -11.758], [4.007, 5.843, -11.538], [3.996, 10.124, -11.412], [0.005, 5.476, -11.432], [7.937, 10.133, -11.429], [4.118, 1.908, -11.321], [5.991, 5.924, -10.04], [2.033, 5.921, -10.04], [6.09, 2.064, -9.908], [6.008, 10.03, -9.904], [1.945, 9.984, -9.886], [2.058, 2.126, -9.864], [6.006, 7.96, -8.595], [1.98, 7.94, -8.578], [6.042, 0.026, -8.516], [1.991, 0.022, -8.51], [5.997, 4.03, -8.471], [2.052, 4.061, -8.432], [4.007, 8.005, -7.147], [7.995, 7.999, -7.132], [4.03, 0.01, -7.105], [8.011, 12.023, -7.068], [8.015, 4.021, -7.081], [4.039, 4.011, -7.021], [4.01, 1.992, -5.657], [4.01, 6.035, -5.665], [4.009, 10.012, -5.706], [8.02, 2.01, -5.67], [8.02, 6.019, -5.673], [8.021, 10.001, -5.688], [6.015, 10.024, -4.253], [6.015, 2.005, -4.253], [6.015, 6.015, -4.253], [2.005, 10.024, -4.253], [2.005, 2.005, -4.253], [2.005, 6.015, -4.253], [6.015, 0.0, -2.835], [6.015, 4.01, -2.835], [6.015, 8.019, -2.835], [2.005, 12.029, -2.835], [2.005, 4.01, -2.835], [2.005, 8.019, -2.835], [0.0, 8.019, -1.418], [0.0, 0.0, -1.418], [0.0, 4.01, -1.418], [4.01, 8.019, -1.418], [4.01, 0.0, -1.418], [4.01, 4.01, -1.418], [0.0, 10.024, 0.0], [0.0, 2.005, 0.0], [0.0, 6.015, 0.0], [4.01, 10.024, 0.0], [4.01, 2.005, 0.0], [4.01, 6.015, 0.0], [2.005, 6.015, 1.418], [2.005, 10.024, 1.418], [2.005, 2.005, 1.418], [6.015, 6.015, 1.418], [6.015, 10.024, 1.418], [6.015, 2.005, 1.418], [2.005, 8.019, 2.835], [2.005, 12.029, 2.835], [2.005, 4.01, 2.835], [6.015, 8.019, 2.835], [6.015, 12.029, 2.835], [6.015, 4.01, 2.835], [4.01, 4.01, 4.253], [4.01, 8.019, 4.253], [4.01, 0.0, 4.253], [8.019, 4.01, 4.253], [8.019, 8.019, 4.253], [8.019, 0.0, 4.253], [3.989, 6.016, 5.683], [4.004, 10.023, 5.672], [3.998, 2.015, 5.656], [8.027, 6.018, 5.69], [8.018, 10.017, 5.694], [8.043, 1.995, 5.678], [6.008, 2.009, 7.024], [6.003, 6.058, 7.069], [5.996, 9.99, 7.092], [2.014, 10.005, 7.107], [2.027, 2.027, 7.111], [2.0, 6.032, 7.141], [6.044, 4.011, 8.432], [5.969, 12.049, 8.446], [2.096, 12.035, 8.519], [5.913, 8.007, 8.553], [2.047, 4.0, 8.577], [2.016, 8.037, 8.578], [-0.022, 0.128, 9.748], [7.948, 8.126, 9.872], [7.967, 4.002, 9.906], [4.157, 3.922, 9.927], [4.107, 11.918, 10.039], [3.976, 7.948, 10.11], [7.766, 10.247, 11.266], [0.125, 6.068, 11.38], [3.867, 5.846, 11.431], [4.102, 1.983, 11.475], [7.958, 2.031, 11.469], [3.882, 9.748, 12.054], [1.945, 0.073, 12.095], [2.038, 3.864, 12.431], [6.05, 0.216, 12.872], [6.002, 5.998, 13.007], [0.826, 8.439, 13.149], [5.929, 9.284, 14.244], [6.157, 3.352, 14.431], [3.442, 1.462, 14.572], [3.364, 7.337, 14.604], [0.726, 11.348, 14.786], [0.717, 5.37, 14.821], [3.566, 10.432, 16.286], [6.106, 6.741, 16.202], [0.736, 2.318, 16.289], [3.558, 4.393, 15.909], [6.168, 0.298, 16.147], [0.828, 8.539, 16.268], [0.812, 5.431, 17.807], [3.506, 1.435, 17.713], [6.164, 9.529, 17.889], [6.145, 3.492, 17.69], [0.802, 11.425, 17.833], [3.441, 7.44, 17.857], [6.199, 6.424, 19.402], [0.79, 2.478, 19.437], [3.53, 10.427, 19.462], [3.522, 4.406, 19.336], [6.133, 0.484, 19.502], [0.795, 8.494, 19.454], [6.104, 3.454, 21.137], [0.791, 11.532, 21.153], [3.519, 7.426, 21.124], [3.468, 1.425, 21.072], [6.216, 9.535, 21.154], [0.914, 5.555, 21.09]]}, "structure_relaxed_in_r2scan": {"lattice_angstrom": [[8.019, 0.0, 0.0], [0.0, 12.029, 0.0], [0.262, 0.584, 38.929]], "species": ["Sn", "Sn", "Sn", "Y", "Y", "Y", "Sn", "Sn", "Sn", "Sn", "Sn", "Y", "Y", "Y", "Sn", "Y", "Sn", "As", "As", "As", "As", "As", "Ga", "Ga", "Ga", "Ga", "Ga", "Ga", "As", "As", "As", "As", "As", "As", "Ga", "Ga", "Ga", "Ga", "Ga", "Ga", "As", "As", "As", "As", "As", "As", "Ga", "Ga", "Ga", "Ga", "Ga", "Ga", "As", "As", "As", "As", "As", "As", "Ga", "Ga", "Ga", "Ga", "Ga", "Ga", "As", "As", "As", "As", "As", "As", "Ga", "Ga", "Ga", "Ga", "Ga", "Ga", "As", "As", "As", "As", "As", "As", "Ga", "Ga", "Ga", "Ga", "Ga", "Ga", "As", "As", "As", "As", "As", "As", "Ga", "Ga", "Ga", "Ga", "Ga", "Ga", "As", "As", "As", "As", "As", "As", "Ga", "Ga", "Ga", "Ga", "Ga", "Ga", "As", "As", "As", "As", "As", "Sn", "Y", "Y", "Y", "Sn", "Y", "Sn", "Sn", "Sn", "Sn", "Sn", "Sn", "Y", "Y", "Y", "Sn", "Sn", "Sn", "Sn", "Sn", "Sn", "Sn", "Sn", "Sn", "Sn", "Sn", "Sn", "Y", "Y", "Y", "Sn", "Sn", "Sn", "Sn", "Sn", "Sn"], "cartesian_positions_angstrom": [[0.766, 7.882, -16.248], [3.373, 4.079, -16.398], [5.955, 12.041, -16.204], [6.103, 6.036, -16.325], [3.28, 9.879, -16.301], [0.631, 2.116, -16.432], [3.174, 0.85, -14.865], [0.58, 11.037, -14.745], [0.564, 4.894, -14.633], [5.714, 8.909, -14.54], [6.154, 2.998, -14.543], [3.269, 3.735, -13.305], [0.24, 7.808, -13.191], [5.769, -0.031, -13.017], [3.409, 8.011, -12.963], [1.956, 0.1, -12.121], [0.017, 2.689, -11.732], [3.998, 5.842, -11.473], [3.978, 10.11, -11.388], [-0.013, 5.501, -11.383], [7.945, 10.109, -11.404], [4.08, 1.895, -11.324], [5.988, 5.914, -10.005], [2.015, 5.92, -10.011], [6.092, 2.051, -9.946], [6.002, 10.02, -9.898], [1.933, 9.989, -9.868], [2.052, 2.106, -9.87], [5.999, 7.956, -8.574], [1.977, 7.945, -8.557], [6.03, 0.024, -8.519], [1.98, 0.022, -8.495], [5.979, 4.005, -8.461], [2.039, 4.044, -8.424], [4.002, 7.999, -7.137], [7.992, 7.997, -7.126], [4.02, 0.007, -7.111], [8.002, 12.02, -7.074], [8.003, 4.009, -7.084], [4.025, 4.0, -7.02], [4.009, 1.984, -5.65], [4.009, 6.03, -5.658], [4.01, 10.011, -5.698], [8.016, 2.003, -5.664], [8.017, 6.015, -5.669], [8.018, 10.0, -5.681], [6.015, 10.024, -4.253], [6.015, 2.005, -4.253], [6.015, 6.015, -4.253], [2.005, 10.024, -4.253], [2.005, 2.005, -4.253], [2.005, 6.015, -4.253], [6.015, 0.0, -2.835], [6.015, 4.01, -2.835], [6.015, 8.019, -2.835], [2.005, 12.029, -2.835], [2.005, 4.01, -2.835], [2.005, 8.019, -2.835], [0.0, 8.019, -1.418], [0.0, 0.0, -1.418], [0.0, 4.01, -1.418], [4.01, 8.019, -1.418], [4.01, 0.0, -1.418], [4.01, 4.01, -1.418], [0.0, 10.024, 0.0], [0.0, 2.005, 0.0], [0.0, 6.015, 0.0], [4.01, 10.024, 0.0], [4.01, 2.005, 0.0], [4.01, 6.015, 0.0], [2.005, 6.015, 1.418], [2.005, 10.024, 1.418], [2.005, 2.005, 1.418], [6.015, 6.015, 1.418], [6.015, 10.024, 1.418], [6.015, 2.005, 1.418], [2.005, 8.019, 2.835], [2.005, 12.029, 2.835], [2.005, 4.01, 2.835], [6.015, 8.019, 2.835], [6.015, 12.029, 2.835], [6.015, 4.01, 2.835], [4.01, 4.01, 4.253], [4.01, 8.019, 4.253], [4.01, 0.0, 4.253], [8.019, 4.01, 4.253], [8.019, 8.019, 4.253], [8.019, 0.0, 4.253], [3.991, 6.017, 5.683], [4.006, 10.022, 5.666], [4.002, 2.015, 5.65], [8.033, 6.018, 5.68], [8.02, 10.02, 5.689], [8.044, 1.996, 5.669], [6.012, 2.001, 7.032], [6.014, 6.054, 7.07], [5.999, 9.996, 7.098], [2.016, 10.002, 7.106], [2.028, 2.013, 7.103], [1.998, 6.033, 7.146], [6.055, 4.008, 8.424], [5.976, 12.044, 8.461], [2.099, 12.026, 8.502], [5.935, 8.009, 8.546], [2.038, 3.997, 8.548], [2.018, 8.041, 8.574], [-0.002, 0.123, 9.756], [7.961, 8.152, 9.897], [7.977, 4.006, 9.905], [4.14, 3.921, 9.889], [4.097, 11.911, 10.039], [3.992, 7.971, 10.096], [7.754, 10.267, 11.319], [0.138, 6.076, 11.369], [3.871, 5.847, 11.362], [4.103, 2.003, 11.438], [7.973, 2.034, 11.436], [3.84, 9.755, 12.03], [1.964, 0.103, 12.158], [2.074, 3.9, 12.477], [6.039, 0.31, 12.917], [5.98, 6.005, 12.985], [0.862, 8.399, 13.173], [5.927, 9.339, 14.237], [6.128, 3.374, 14.462], [3.376, 1.41, 14.664], [3.407, 7.356, 14.632], [0.728, 11.342, 14.822], [0.722, 5.405, 14.832], [3.552, 10.319, 16.337], [6.152, 6.764, 16.179], [0.723, 2.417, 16.26], [3.546, 4.414, 15.906], [6.157, 0.293, 16.167], [0.828, 8.528, 16.305], [0.792, 5.465, 17.808], [3.483, 1.371, 17.738], [6.194, 9.511, 17.865], [6.111, 3.524, 17.686], [0.835, 11.453, 17.834], [3.44, 7.378, 17.876], [6.145, 6.441, 19.405], [0.718, 2.483, 19.371], [3.544, 10.383, 19.489], [3.448, 4.293, 19.286], [6.166, 0.384, 19.492], [0.757, 8.503, 19.505], [6.12, 3.506, 21.062], [0.835, 11.523, 21.183], [3.548, 7.473, 21.147], [3.493, 1.422, 21.056], [6.23, 9.539, 21.183], [0.929, 5.588, 21.067]]}}], "notes_on_the_results": {"notes": ["in cells 1, 2 and 3 the two interfaces together are rich in the semiconductor's anions, as the search could choose among a face's endings and add atoms; a real contact with fewer to draw on could have another barrier", "at electron barriers under 0.23 eV the Fermi level is inside r²SCAN's own conduction band, whose electrons may hold the barrier up", "a negative interface energy may mean that the two crystals gain by reacting, or may come from where a free chemical potential was put in its range. The barrier is that of the arrangements found, and another search could give a different one", "the search could add or remove atoms at the chemical potentials given, as if from a reservoir, and the interface energy includes what that gained; had the two crystals been their only source, with pure elements left over, the same cells would give 0.66 J/m², or less if those elements reacted in turn", "the calculated gap is 0.2 to 0.4 eV narrower than the measured one"]}, "run_times": ["structure search with the learned potential PET-MAD, 3 runs (134 to 156 atoms): 421 to 771 s each on 16 vCPUs (AMD EPYC, Intel Xeon).", "r²SCAN relaxation in our DFT code, 3 runs (134 to 156 atoms): 202 to 221 s each on 16 vCPUs (AMD EPYC).", "r²SCAN single point in our DFT code (134 atoms): 390 s on 60 vCPUs (AMD EPYC).", "r²SCAN single point in our DFT code, 2 runs (153 to 156 atoms): 90 to 266 s each on 60 vCPUs (Intel Xeon)."]}